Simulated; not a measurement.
{"formula": "Co7O2(AsO6)(AsO4)", "space_group": "Imma", "property": "Bader charges", "method": {"name": "r²SCAN+U (U = 2.3 eV on Co), with Bader's analysis of the density", "program": "our DFT code", "known_error": "In our tests on over 100 crystals, our DFT code's and VASP's mean charges of an element differed by 0.01 e in the median, and by about 0.3 e at most, in perchlorates, where our DFT code's match a calculation with all the electrons."}, "notes": ["Sites are numbered by element in the order of the structure's list, and are given only where an element's atoms differ by 0.05 e or more.", "A Bader charge is not an oxidation state: in a salt it's usually smaller, and in an alloy it also counts how the atoms share the space.", "Our own script averages the atoms' charges, and gives any maximum of the density on a bond between two like atoms of a non-metal or metalloid to those atoms.", "The remaining notes are on the crystal's structure and ground state.", "In our tests on oxides, the gap in r²SCAN with a U missed measured ones by 0.5 eV on average, and was about as often too wide as too narrow.", "r²SCAN+U can choose the wrong magnetic order, or give one to a crystal that really has none."], "values": {"mean_charges_e": {"Co": 1.39, "As": 2.81, "O": -1.28}, "charges_of_unlike_sites_e": {"O1": -1.28, "O2": -1.33, "O3": -1.26, "O4": -1.27, "O5": -1.27}, "mean_basin_volumes_Å3": {"Co": 9.7, "As": 6.8, "O": 11.9}}, "structure": {"cell": {"a": 5.841, "b": 18.123, "c": 8.5}, "sites": [["Co", "4c", 0.25, 0.25, 0.25], ["Co", "8g", 0.25, 0.0888, 0.25], ["Co", "8h", 0, 0.0718, 0.6284], ["Co", "8h", 0, 0.1643, 0.9784], ["As", "4a", 0, 0, 0], ["As", "4e", 0, 0.25, 0.621], ["O", "8h", 0, 0.0084, 0.2167], ["O", "8h", 0, 0.1692, 0.2189], ["O", "8h", 0, 0.1726, 0.7331], ["O", "8i", 0.2412, 0.25, 0.5085], ["O", "16j", 0.2182, 0.074, 0.9958]], "relaxed_in": "r²SCAN+U (U = 2.3 eV on Co)", "starting_structure": "a calculated one from the Materials Project"}, "ground_state": {"method": "r²SCAN+U", "program": "our DFT code", "energy_above_hull_meV_per_atom": 0, "magnetic_order": "antiferromagnetic"}, "run_times": {"this_property": ["Our DFT code, r²SCAN+U single point with Bader charges (42 atoms, 96 k-points, spin-polarised): 7.3 min on 16 vCPUs (AMD EPYC)."]}}